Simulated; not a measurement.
{"formula": "Rb2AgF5", "space_group": "P4/mmm", "property": "refractive index and optical absorption", "method": {"name": "r²SCAN by independent particles, moved to HSE06's gap, without excitons, local fields, phonons or spin–orbit coupling", "program": "dft", "known_error": "We have no test on magnets, and in our tests on 54 other crystals with direct gaps over 1.2 eV, it missed the refractive index measured below the gap by 3% on average."}, "notes": ["The onsets share the error of HSE06's gap. We have no test on such magnets, and in our tests on 44 magnetic insulators of 3d metals HSE06 missed the measured gap by 0.7 eV on average.", "The remaining notes are on the crystal's structure and ground state.", "r²SCAN can choose the wrong magnetic order, or give one to a crystal that really has none."], "caution": "Some of these results are doubtful; see the notes after them.", "values": {"refractive_index_at_long_wavelengths": 1.84, "electronic_permittivity": 3.37, "refractive_index_at_589_nm": 2.14, "refractive_index_at_589_nm_by_polarisation": {"across c": 1.67, "along c": 2.87}, "birefringence_at_long_wavelengths": 0.621, "birefringence_at_589_nm": 1.2, "abbe_number": null, "onset_of_direct_absorption_at_1_per_μm_eV": 2.74, "onset_above_band_gap_eV": 0.57, "onset_of_direct_absorption_at_10_per_μm_eV": 2.76, "direct_absorption_at_589_nm_per_μm": 0, "efficiency_of_an_ideal_solar_cell_0.5_μm_thick_by_direct_absorption_percent": 6.3}, "structure": {"cell": {"a": 6.241, "c": 4.093}, "sites": [["Rb", "2e", 0, 0.5, 0.5], ["Ag", "1a", 0, 0, 0], ["F", "1b", 0, 0, 0.5], ["F", "4j", 0.2331, 0.2331, 0]], "relaxed_in": "r²SCAN", "starting_structure": "a calculated one from the Alexandria database"}, "ground_state": {"method": "r²SCAN", "program": "dft", "energy_above_hull_meV_per_atom": 18, "magnetic_order": "antiferromagnetic"}, "notes_on_the_results": {"notes": ["Every transition is moved up by 1.66 eV, which makes the least direct gap 2.18 eV, as in HSE06. That is also its band gap, to within 0.02 eV.", "The transition across r²SCAN's least direct gap is forbidden or nearly so: its Kane energy 2|p|²/m is under 0.01 eV. The first transition at that point whose mean Kane energy is 1 eV or more lies 0.62 eV higher.", "Direct absorption that is under 1 per μm, but can still matter in a thick piece, begins at the least direct gap of 2.18 eV.", "Some polarisation reaches 1 per μm at 2.73 eV, and at 3.06 eV all of them do, a spread of 0.33 eV. By axis, it is first reached at 3.06 eV across c and 2.73 eV along c.", "Up to 9 eV, the mean ε₂, smoothed by 0.1 eV, has 6 peaks, of which the lowest in energy and the most prominent are 11 at 2.9 eV, 3.8 at 4.9 eV, 4.8 at 5.5 eV and 0.51 at 6.1 eV.", "The mean index rises by 0.6139 from 656 to 486 nm, for an Abbe number of 1.9, which doesn't count, since the crystal absorbs at or near those wavelengths.", "Sunlight (AM1.5G) offers 11.2 mA/cm² above the band gap of 2.17 eV, of which a film 500 nm thick on a mirror, with no reflection at its front, absorbs 3.8. With only the radiative loss of a perfect absorber with that gap, a film's efficiency would be 6.3%. That is as uncertain as the absorption near the edge.", "The shift exceeds the gap that it corrects, so the strength of the absorption near the edge is uncertain. Where that absorption is strong, the index is uncertain too, even at long wavelengths. In a magnet one shift for all transitions is crude, and those within an ion's own shell, which colour many such crystals, are missing.", "The remaining notes are on the crystal's structure and ground state.", "Without a U, the gap in r²SCAN of a compound with moments on an open d shell can be several times too narrow."]}, "run_times": {"this_property": ["HSE06 single point with band energies (16 atoms, 3×3×3 k-mesh, bands at 7 k-points, spin-polarised): 44 s on 16 vCPUs (Intel Xeon).", "r²SCAN single point with independent-particle optics (16 atoms, 5×5×5 k-mesh, 134 bands, k·p interpolation between the k-points, spin-polarised): 2.2 min on 4 vCPUs (Intel Xeon).", "r²SCAN single point with independent-particle optics (16 atoms, 5×5×5 k-mesh, 1 k-point for the optics, 23 empty bands, spin-polarised): 51 s on 4 vCPUs (Intel Xeon).", "Together these used 24 vCPU-minutes."]}}